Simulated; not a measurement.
{"formula": "Hg2CdZnS4", "space_group": "I-42m", "property": "second-order optical susceptibility", "method": {"name": "r²SCAN perturbation theory to third order, for the electrons at low frequency with the ions held", "program": "The DFT code, with our own scripts for the figures over directions", "known_error": "In our tests on CdTe, ZnGeP₂, GaAs and ZnO, whose gaps in r²SCAN are under 1.5 eV, the largest entries were 1.2, 1.2, 1.35 and 3.2 times those measured with infrared light (ZnO's by Zu et al., arXiv:2304.14532), and a smaller entry was far rougher."}, "notes": ["The response has local fields but no excitons, and keeps r²SCAN's own gap, which is about 0.8 eV on its k-mesh, though a mesh can miss the band edges.", "d is half of χ⁽²⁾, in Voigt's notation with x, y and z along a, b and c. Symmetry, and Kleinman's at low frequency, gives the entries that aren't listed, and all change sign in the inverted crystal.", "A powder's d is Kurtz and Perry's root mean square over orientations, which ignores phase matching. The largest d is a size, without its sign.", "A direction in square brackets is a lattice vector's.", "The tests that give the known error had no compound of Hg.", "The values leave out spin–orbit coupling."], "caution": "The crystal's structure or ground state is in some doubt; see the notes after the results.", "values": {"powder_d_pm_per_V": 41.1, "largest_d_with_pump_and_harmonic_polarised_alike_pm_per_V": 56.1, "light_polarised_for_that_d": "along [221]", "d_pm_per_V": {"d14": -48.6}, "refractive_indices_for_light_polarised": {"across c": 2.702, "along c": 2.671}, "miller_ratio_pm_per_V": 0.169}, "structure": {"cell": {"a": 5.783, "c": 11.514}, "sites": [["Hg", "4d", 0, 0.5, 0.25], ["Cd", "2a", 0, 0, 0], ["Zn", "2b", 0, 0, 0.5], ["S", "8i", 0.2349, 0.2349, 0.3835]], "relaxed_in": "r²SCAN", "starting_structure": "a calculated one from the Alexandria database"}, "ground_state": {"method": "r²SCAN", "program": "dft", "energy_above_hull_meV_per_atom": 24, "magnetic_order": "none"}, "notes_on_the_results": {"notes": ["Miller's ratio is the powder's d over the cube of the mean linear susceptibility. The run bounds its own numerical error at 0.09 pm/V in an entry of d.", "The remaining notes are on the crystal's structure and ground state.", "Without spin–orbit coupling, a narrow gap in r²SCAN of a compound of Sb, Te, Hg or Tl can be too wide as well as too narrow."]}, "run_times": {"this_property": ["r²SCAN DFPT Raman tensors and χ⁽²⁾ with their ground state (8 atoms, 4×4×4 k-mesh, 7×7×7 k-mesh for the density and further k-points of its own for the field's response): 3.0 min on 16 vCPUs (AMD EPYC)."]}}